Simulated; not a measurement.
{"formula": "MnAuSe4", "space_group": "P2/m", "property": "band gap", "method": {"name": "HSE06, without phonons or spin–orbit coupling", "program": "dft", "known_error": "In our tests HSE06 and r²SCAN disagreed on which magnets are half-metals, as on Co₂MnSi and Co₂FeSi, and we have no test of one spin's gap against measurement."}, "notes": ["HSE06 exaggerates a metal's splitting of the spins, and can make a half-metal of one that really has no such gap, or no moments.", "The calculation keeps the crystal's symmetry, so it could miss a gap that needs orbitals or charges to order, or atoms to pair.", "The remaining notes are on the crystal's structure and ground state.", "Without a U, r²SCAN can turn an insulating sulfide or selenide with moments into a metal, as r²SCAN did GaV₄S₈ in our tests, though most such metals had no gap in HSE06 either.", "r²SCAN can give a metal moments that are too large, or that the real one lacks, and can choose the wrong order."], "caution": "The crystal's structure or ground state is in some doubt; see the notes after the results.", "structure": {"cell": {"a": 5.163, "b": 3.745, "c": 7.225, "beta": 91.64}, "sites": [["Mn", "1a", 0, 0, 0], ["Au", "1f", 0, 0.5, 0.5], ["Se", "2m", 0.2097, 0, 0.3302], ["Se", "2n", 0.3199, 0.5, 0.895]], "relaxed_in": "r²SCAN", "starting_structure": "a calculated one, made by putting other elements into a structure from the Materials Project or the Crystallography Open Database and relaxing it with the learned potential PET-OMat"}, "values": {"band_gap_eV": 0.0, "gap_of_one_spin_eV": 0.86}, "ground_state": {"method": "r²SCAN", "program": "dft", "energy_above_hull_meV_per_atom": 31, "band_gap_eV": 0.0, "band_gap_with_spin_orbit_eV": 0.0, "magnetic_order": "ferromagnetic", "kind_of_order_is_decided_in_this_method": false}, "notes_on_the_results": {"notes": ["It is a half-metal in HSE06: the minority spin has a gap of 0.86 eV, with the Fermi level about 0.4 eV above the gap's lower edge.", "In r²SCAN it is a half-metal too.", "The remaining notes are on the crystal's structure and ground state.", "The magnetic order is undecided, since the lowest states are too close to rank with confidence."]}, "run_times": {"this_property": ["HSE06 single point with band energies, 2 runs (6 atoms, 108 k-points, bands at 10 k-points, spin-polarised): 40 to 56 s each on 16 vCPUs (AMD EPYC).", "PBEsol+U single point, 2 runs (6 atoms, 18 k-points, spin-polarised): 3 to 5 s each on 4 vCPUs (AMD EPYC).", "PBEsol+U search for the lowest filling of the orbitals (6 atoms, 18 k-points, spin-polarised, light settings): 3 s on 4 vCPUs (AMD EPYC).", "Together these used 26 vCPU-minutes."]}}